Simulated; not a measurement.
{"material": "amorphous Sc₀.₉Nd₀.₁O₁.₅ on GaN", "family": "amorphous insulators on GaN and silicon carbide", "design": {"channel": "GaN", "host": "Sc", "guest": "Nd", "share": 0.1, "nitrogen": 0}, "what": "one periodic stack of amorphous Sc₀.₉Nd₀.₁O₁.₅ and GaN(0001), with two interfaces", "formula": "Ga120Nd4Sc40H18N120O75", "method": "Quenched from the melt with the learned potential PET-MAD, and partly relaxed in r²SCAN (our DFT code) with the channel's inner planes held. The barriers use this stack's line-up, HSE06 edges for the channel, and dielectric-dependent PBE0 edges for the vibrating glass. The channel is two mirrored halves, whose backs are capped with hydrogen and face each other across a gap.", "check_against_measurements": {"summary": "Barriers for holes were compared with 18 photoemission values from three groups, mostly of simple oxides on GaN. A change of insulator within one group's values was 0.63 eV off, against 1.03 eV for predicting no change, but among the metal oxides alone it was hardly better than predicting no change. Barriers for electrons failed the same check (1.6 eV off, no better than no change), and oxynitrides, the interface's own dipole and the other properties are unchecked.", "properties": {"barrier for holes": {"bar": "missed, with an error in a change of 0.63 eV, where 0.5 was allowed and predicting no change gives 1.03", "least_change_taken_as_resolved": "0.65 eV"}}, "failed": {"barrier for electrons": "an error in a change of 1.63 eV, against a bar of 0.50 and 1.60 for predicting no change"}}, "known_limit": "Against 12 measured cases on GaN and SiC, ten of this method's conduction edges were within about 0.8 eV, as often high as low. MgO's was about 3 eV too low, and that of an oxide of Al and Ti 1.5 eV too high. So a change in the barrier for electrons between insulators was no better than predicting none. Where our DFT code holds a lanthanide's 4f shell in the core, it uses pslibrary's PAW files with an added f projector. That projector was set by agreement with VASP, so a repeat in VASP isn't wholly independent.", "caveats": ["The learned potential treated Nd as La. DFT has Nd with its 4f shell in the core, so the edges leave out any 4f levels.", "By our own rule, a cell is partly crystallised if its cations' strongest Bragg peak is over half a perfect crystal's. Glassy ones have 0.15 to 0.4 of it, and some lie between.", "The hybrid's gaps of these glasses can miss those of real films by about 2 eV either way. Silica's is 9.9 eV against a measured 8.9 (Afanas'ev and Stesmans, 2000), and MgO's barriers on GaN are 2.3 eV for holes and 0.1 for electrons, against a measured 1.2 and 2.8 (Supardan and colleagues, 2019)."], "quench_ps": 13.8, "partly_crystallised": false, "strongest_bragg_peak_of_the_cations": 0.494, "barriers_ev": {"electrons": 2.344, "holes": 0.334}, "r2scan_gap_at_one_k_point_ev": 1.817, "largest_force_left_ev_angstrom": 0.042, "structure_from_learned_potential": {"lattice_angstrom": [[9.567, 5.524, 0.0], [-9.567, 5.524, 0.0], [0.0, 0.0, 47.025]], "sites_fractional": [["Ga", 0.0003, 0.4982, 0.5974], ["Ga", 0.1677, 0.8305, 0.597], ["Ga", 0.0002, 0.999, 0.5891], ["Ga", 0.1669, 0.3349, 0.5971], ["Ga", 0.3332, 0.6652, 0.5966], ["Ga", 0.3363, 0.1657, 0.5963], ["Ga", 0.5009, 0.4988, 0.5961], ["Ga", 0.6648, 0.8306, 0.5963], ["Ga", 0.4991, 0.9983, 0.5961], ["Ga", 0.6663, 0.331, 0.5967], ["Ga", 0.8312, 0.6625, 0.5974], ["Ga", 0.8327, 0.1675, 0.5966], ["N", 0.1659, 0.6634, 0.5829], ["N", 0.3312, 0.9975, 0.5828], ["N", 0.1679, 0.1673, 0.5833], ["N", 0.3343, 0.4994, 0.5829], ["N", 0.499, 0.8317, 0.5827], ["N", 0.5014, 0.3331, 0.5825], ["N", 0.6682, 0.6662, 0.583], ["N", 0.8327, 0.9994, 0.5831], ["N", 0.6655, 0.1648, 0.5827], ["N", 0.834, 0.4979, 0.5833], ["N", 0.9993, 0.8305, 0.5836], ["N", 0.0002, 0.332, 0.5832], ["Ga", 0.1666, 0.6657, 0.5415], ["Ga", 0.3332, 0.9996, 0.5414], ["Ga", 0.169, 0.169, 0.5407], ["Ga", 0.3338, 0.5005, 0.5415], ["Ga", 0.4993, 0.833, 0.5413], ["Ga", 0.5009, 0.3338, 0.5413], ["Ga", 0.6669, 0.6664, 0.5415], ["Ga", 0.8313, 0.0001, 0.5406], ["Ga", 0.6662, 0.1667, 0.5413], ["Ga", 0.8335, 0.4993, 0.5417], ["Ga", 0.9999, 0.8307, 0.5408], ["Ga", 0.0002, 0.3336, 0.5416], ["N", 0.0, 0.5, 0.5278], ["N", 0.1667, 0.8333, 0.5278], ["N", 0.0, 0.0, 0.5278], ["N", 0.1667, 0.3333, 0.5278], ["N", 0.3333, 0.6667, 0.5278], ["N", 0.3333, 0.1667, 0.5278], ["N", 0.5, 0.5, 0.5278], ["N", 0.6667, 0.8333, 0.5278], ["N", 0.5, 0.0, 0.5278], ["N", 0.6667, 0.3333, 0.5278], ["N", 0.8333, 0.6667, 0.5278], ["N", 0.8333, 0.1667, 0.5278], ["Ga", 0.0, 0.5, 0.4862], ["Ga", 0.1667, 0.8333, 0.4862], ["Ga", 0.0, 0.0, 0.4862], ["Ga", 0.1667, 0.3333, 0.4862], ["Ga", 0.3333, 0.6667, 0.4862], ["Ga", 0.3333, 0.1667, 0.4862], ["Ga", 0.5, 0.5, 0.4862], ["Ga", 0.6667, 0.8333, 0.4862], ["Ga", 0.5, 0.0, 0.4862], ["Ga", 0.6667, 0.3333, 0.4862], ["Ga", 0.8333, 0.6667, 0.4862], ["Ga", 0.8333, 0.1667, 0.4862], ["N", 0.1667, 0.6667, 0.4726], ["N", 0.3333, 1.0, 0.4726], ["N", 0.1667, 0.1667, 0.4726], ["N", 0.3333, 0.5, 0.4726], ["N", 0.5, 0.8333, 0.4726], ["N", 0.5, 0.3333, 0.4726], ["N", 0.6667, 0.6667, 0.4726], ["N", 0.8333, 1.0, 0.4726], ["N", 0.6667, 0.1667, 0.4726], ["N", 0.8333, 0.5, 0.4726], ["N", 0.0, 0.8333, 0.4726], ["N", 1.0, 0.3333, 0.4726], ["Ga", 0.1667, 0.6667, 0.431], ["Ga", 0.3333, 1.0, 0.431], ["Ga", 0.1667, 0.1667, 0.431], ["Ga", 0.3333, 0.5, 0.431], ["Ga", 0.5, 0.8333, 0.431], ["Ga", 0.5, 0.3333, 0.431], ["Ga", 0.6667, 0.6667, 0.431], ["Ga", 0.8333, 1.0, 0.431], ["Ga", 0.6667, 0.1667, 0.431], ["Ga", 0.8333, 0.5, 0.431], ["Ga", 0.0, 0.8333, 0.431], ["Ga", 1.0, 0.3333, 0.431], ["N", 0.0, 0.5, 0.4174], ["N", 0.1667, 0.8333, 0.4174], ["N", 0.0, 0.0, 0.4174], ["N", 0.1667, 0.3333, 0.4174], ["N", 0.3333, 0.6667, 0.4174], ["N", 0.3333, 0.1667, 0.4174], ["N", 0.5, 0.5, 0.4174], ["N", 0.6667, 0.8333, 0.4174], ["N", 0.5, 0.0, 0.4174], ["N", 0.6667, 0.3333, 0.4174], ["N", 0.8333, 0.6667, 0.4174], ["N", 0.8333, 0.1667, 0.4174], ["Ga", 0.0, 0.5, 0.3757], ["Ga", 0.1667, 0.8333, 0.3757], ["Ga", 0.0, 0.0, 0.3757], ["Ga", 0.1667, 0.3333, 0.3757], ["Ga", 0.3333, 0.6667, 0.3757], ["Ga", 0.3333, 0.1667, 0.3757], ["Ga", 0.5, 0.5, 0.3757], ["Ga", 0.6667, 0.8333, 0.3757], ["Ga", 0.5, 0.0, 0.3757], ["Ga", 0.6667, 0.3333, 0.3757], ["Ga", 0.8333, 0.6667, 0.3757], ["Ga", 0.8333, 0.1667, 0.3757], ["N", 0.1667, 0.6667, 0.3621], ["N", 0.3333, 1.0, 0.3621], ["N", 0.1667, 0.1667, 0.3621], ["N", 0.3333, 0.5, 0.3621], ["N", 0.5, 0.8333, 0.3621], ["N", 0.5, 0.3333, 0.3621], ["N", 0.6667, 0.6667, 0.3621], ["N", 0.8333, 1.0, 0.3621], ["N", 0.6667, 0.1667, 0.3621], ["N", 0.8333, 0.5, 0.3621], ["N", 0.0, 0.8333, 0.3621], ["N", 1.0, 0.3333, 0.3621], ["H", 0.3333, 1.0, 0.3404], ["H", 0.1667, 0.1667, 0.3404], ["H", 0.3333, 0.5, 0.3404], ["H", 0.5, 0.8333, 0.3404], ["H", 0.6667, 0.6667, 0.3404], ["H", 0.6667, 0.1667, 0.3404], ["H", 0.8333, 0.5, 0.3404], ["H", 0.0, 0.8333, 0.3404], ["H", 1.0, 0.3333, 0.3404], ["Ga", 0.9974, 0.497, 0.007], ["Ga", 0.1627, 0.8319, 1.0], ["Ga", 0.9993, 0.0007, 0.9986], ["Ga", 0.168, 0.3327, 0.9997], ["Ga", 0.33, 0.6606, 0.9996], ["Ga", 0.332, 0.1669, 0.0006], ["Ga", 0.4987, 0.4994, 0.9991], ["Ga", 0.669, 0.8317, 0.9997], ["Ga", 0.4985, 0.9977, 0.9988], ["Ga", 0.6619, 0.3299, 0.9982], ["Ga", 0.8322, 0.6686, 0.9988], ["Ga", 0.8266, 0.163, 0.9997], ["N", 0.1652, 0.6652, 0.0134], ["N", 0.3327, 0.9972, 0.0131], ["N", 0.1646, 0.1654, 0.0136], ["N", 0.3328, 0.4983, 0.0141], ["N", 0.4981, 0.8314, 0.0124], ["N", 0.5001, 0.3341, 0.0136], ["N", 0.6653, 0.6642, 0.0137], ["N", 0.8327, 0.0001, 0.0133], ["N", 0.6614, 0.1644, 0.0133], ["N", 0.8298, 0.4984, 0.0124], ["N", 0.9979, 0.8334, 0.0137], ["N", 0.997, 0.3294, 0.0136], ["Ga", 0.1685, 0.6684, 0.0559], ["Ga", 0.334, 0.0, 0.0549], ["Ga", 0.1662, 0.166, 0.055], ["Ga", 0.3339, 0.4997, 0.0552], ["Ga", 0.5003, 0.8336, 0.0546], ["Ga", 0.5001, 0.3338, 0.0549], ["Ga", 0.6662, 0.6662, 0.055], ["Ga", 0.8336, 0.9997, 0.0549], ["Ga", 0.6656, 0.1663, 0.0549], ["Ga", 0.8307, 0.4999, 0.0554], ["Ga", 0.9996, 0.8338, 0.0549], ["Ga", 0.9998, 0.3309, 0.0558], ["N", 0.0, 0.5, 0.0688], ["N", 0.1667, 0.8333, 0.0688], ["N", 0.0, 0.0, 0.0688], ["N", 0.1667, 0.3333, 0.0688], ["N", 0.3333, 0.6667, 0.0688], ["N", 0.3333, 0.1667, 0.0688], ["N", 0.5, 0.5, 0.0688], ["N", 0.6667, 0.8333, 0.0688], ["N", 0.5, 0.0, 0.0688], ["N", 0.6667, 0.3333, 0.0688], ["N", 0.8333, 0.6667, 0.0688], ["N", 0.8333, 0.1667, 0.0688], ["Ga", 0.0, 0.5, 0.1105], ["Ga", 0.1667, 0.8333, 0.1105], ["Ga", 0.0, 0.0, 0.1105], ["Ga", 0.1667, 0.3333, 0.1105], ["Ga", 0.3333, 0.6667, 0.1105], ["Ga", 0.3333, 0.1667, 0.1105], ["Ga", 0.5, 0.5, 0.1105], ["Ga", 0.6667, 0.8333, 0.1105], ["Ga", 0.5, 0.0, 0.1105], ["Ga", 0.6667, 0.3333, 0.1105], ["Ga", 0.8333, 0.6667, 0.1105], ["Ga", 0.8333, 0.1667, 0.1105], ["N", 0.1667, 0.6667, 0.1241], ["N", 0.3333, 1.0, 0.1241], ["N", 0.1667, 0.1667, 0.1241], ["N", 0.3333, 0.5, 0.1241], ["N", 0.5, 0.8333, 0.1241], ["N", 0.5, 0.3333, 0.1241], ["N", 0.6667, 0.6667, 0.1241], ["N", 0.8333, 1.0, 0.1241], ["N", 0.6667, 0.1667, 0.1241], ["N", 0.8333, 0.5, 0.1241], ["N", 0.0, 0.8333, 0.1241], ["N", 1.0, 0.3333, 0.1241], ["Ga", 0.1667, 0.6667, 0.1657], ["Ga", 0.3333, 1.0, 0.1657], ["Ga", 0.1667, 0.1667, 0.1657], ["Ga", 0.3333, 0.5, 0.1657], ["Ga", 0.5, 0.8333, 0.1657], ["Ga", 0.5, 0.3333, 0.1657], ["Ga", 0.6667, 0.6667, 0.1657], ["Ga", 0.8333, 1.0, 0.1657], ["Ga", 0.6667, 0.1667, 0.1657], ["Ga", 0.8333, 0.5, 0.1657], ["Ga", 0.0, 0.8333, 0.1657], ["Ga", 1.0, 0.3333, 0.1657], ["N", 0.0, 0.5, 0.1793], ["N", 0.1667, 0.8333, 0.1793], ["N", 0.0, 0.0, 0.1793], ["N", 0.1667, 0.3333, 0.1793], ["N", 0.3333, 0.6667, 0.1793], ["N", 0.3333, 0.1667, 0.1793], ["N", 0.5, 0.5, 0.1793], ["N", 0.6667, 0.8333, 0.1793], ["N", 0.5, 0.0, 0.1793], ["N", 0.6667, 0.3333, 0.1793], ["N", 0.8333, 0.6667, 0.1793], ["N", 0.8333, 0.1667, 0.1793], ["Ga", 0.0, 0.5, 0.2209], ["Ga", 0.1667, 0.8333, 0.2209], ["Ga", 0.0, 0.0, 0.2209], ["Ga", 0.1667, 0.3333, 0.2209], ["Ga", 0.3333, 0.6667, 0.2209], ["Ga", 0.3333, 0.1667, 0.2209], ["Ga", 0.5, 0.5, 0.2209], ["Ga", 0.6667, 0.8333, 0.2209], ["Ga", 0.5, 0.0, 0.2209], ["Ga", 0.6667, 0.3333, 0.2209], ["Ga", 0.8333, 0.6667, 0.2209], ["Ga", 0.8333, 0.1667, 0.2209], ["N", 0.1667, 0.6667, 0.2345], ["N", 0.3333, 1.0, 0.2345], ["N", 0.1667, 0.1667, 0.2345], ["N", 0.3333, 0.5, 0.2345], ["N", 0.5, 0.8333, 0.2345], ["N", 0.5, 0.3333, 0.2345], ["N", 0.6667, 0.6667, 0.2345], ["N", 0.8333, 1.0, 0.2345], ["N", 0.6667, 0.1667, 0.2345], ["N", 0.8333, 0.5, 0.2345], ["N", 0.0, 0.8333, 0.2345], ["N", 1.0, 0.3333, 0.2345], ["H", 0.3333, 1.0, 0.2562], ["H", 0.1667, 0.1667, 0.2562], ["H", 0.3333, 0.5, 0.2562], ["H", 0.5, 0.8333, 0.2562], ["H", 0.6667, 0.6667, 0.2562], ["H", 0.6667, 0.1667, 0.2562], ["H", 0.8333, 0.5, 0.2562], ["H", 0.0, 0.8333, 0.2562], ["H", 1.0, 0.3333, 0.2562], ["O", 0.4904, 0.9958, 0.6354], ["Sc", 0.481, 0.5169, 0.7175], ["O", 0.8357, 0.3256, 0.7342], ["Sc", 0.1737, 0.4966, 0.6621], ["O", 0.4658, 0.1528, 0.9122], ["O", 0.332, 0.2832, 0.8528], ["Sc", 0.6677, 0.4968, 0.66], ["Sc", 0.6664, 0.1763, 0.9358], ["O", 0.8412, 0.8218, 0.7378], ["Sc", 0.836, 0.8178, 0.6968], ["Sc", 0.01, 0.9912, 0.7644], ["O", 0.1585, 0.8376, 0.9611], ["Sc", 0.2851, 0.1512, 0.8192], ["Sc", 0.0168, 0.1737, 0.698], ["O", 0.3294, 0.6508, 0.9604], ["O", 0.644, 0.4869, 0.7369], ["O", 0.7538, 0.4737, 0.7879], ["Sc", 0.4949, 0.3346, 0.9355], ["Sc", 0.2941, 0.1391, 0.8876], ["Sc", 0.9376, 0.1514, 0.8192], ["O", 0.3515, 0.1809, 0.6349], ["O", 0.9049, 0.9781, 0.8416], ["O", 0.1983, 0.1913, 0.688], ["Nd", 0.4187, 0.6311, 0.8238], ["O", 0.1719, 0.956, 0.9106], ["Sc", 0.8101, 0.8054, 0.8175], ["O", 0.1365, 0.1497, 0.7935], ["O", 0.4976, 0.1583, 0.733], ["O", 0.6563, 0.8334, 0.6351], ["Sc", 0.9998, 0.8484, 0.9388], ["O", 0.6649, 0.3265, 0.6365], ["Sc", 0.8598, 0.292, 0.8651], ["O", 0.797, 0.2061, 0.9039], ["Sc", 0.1752, 0.3326, 0.7694], ["O", 0.7771, 0.177, 0.8318], ["O", 0.01, 0.3519, 0.6865], ["O", 0.0155, 0.1596, 0.7392], ["O", 0.5076, 0.8462, 0.6807], ["O", 0.3478, 0.863, 0.7416], ["O", 0.1614, 0.8068, 0.6355], ["O", 0.1815, 0.3473, 0.636], ["O", 0.1615, 0.6617, 0.6851], ["O", 0.3583, 0.339, 0.7415], ["O", 0.8586, 0.7921, 0.905], ["Sc", 0.321, 0.0039, 0.9411], ["Sc", 0.7042, 0.3037, 0.8107], ["Sc", 0.1569, 0.829, 0.7193], ["O", 0.0144, 0.654, 0.7396], ["Sc", 0.4958, 0.8008, 0.9428], ["O", 0.7749, 0.4027, 0.8501], ["Sc", 0.3271, 0.3234, 0.6585], ["O", 0.0433, 0.3113, 0.8488], ["Nd", 0.1272, 0.7884, 0.8183], ["O", 0.9675, 0.8118, 0.788], ["O", 0.2912, 0.9862, 0.7982], ["O", 0.4965, 0.6707, 0.915], ["O", 0.9215, 0.7461, 0.8457], ["O", 0.8319, 0.9796, 0.7846], ["O", 0.8154, 0.4744, 0.6839], ["O", 0.0039, 0.8034, 0.6888], ["Sc", 0.1901, 0.3203, 0.8745], ["Sc", 0.9989, 0.6674, 0.6607], ["O", 0.5049, 0.7859, 0.7881], ["O", 0.167, 0.3436, 0.9613], ["Sc", 0.5402, 0.444, 0.7782], ["O", 0.6592, 0.1572, 0.683], ["O", 0.9983, 0.0049, 0.9593], ["O", 0.2392, 0.6676, 0.8019], ["O", 0.633, 0.6722, 0.8394], ["Nd", 0.7198, 0.5644, 0.8682], ["O", 0.6759, 0.6628, 0.7821], ["Sc", 0.6751, 0.6637, 0.934], ["O", 0.6533, 0.3185, 0.959], ["Sc", 0.5075, 0.6744, 0.66], ["O", 0.6468, 0.6448, 0.6848], ["O", 0.1815, 0.497, 0.7449], ["O", 0.3392, 0.3251, 0.9106], ["Sc", 0.3275, 0.8315, 0.6601], ["O", 0.1685, 0.9989, 0.7367], ["O", 0.0006, 0.4899, 0.6373], ["Sc", 0.8362, 0.6447, 0.7621], ["O", 0.8099, 0.1665, 0.9611], ["O", 0.8361, 0.6858, 0.9601], ["O", 0.5073, 0.5022, 0.6357], ["O", 0.196, 0.9992, 0.8513], ["O", 0.3499, 0.9872, 0.687], ["Sc", 0.3159, 0.4823, 0.9333], ["O", 0.4968, 0.988, 0.9563], ["Sc", 0.9965, 0.9245, 0.8719], ["Sc", 0.4897, 0.1537, 0.6599], ["O", 0.8527, 0.9982, 0.6822], ["O", 0.4905, 0.2555, 0.7987], ["O", 0.8197, 0.1651, 0.6354], ["O", 0.3496, 0.5016, 0.6815], ["O", 0.6442, 0.4954, 0.9126], ["Sc", 0.6575, 0.8195, 0.7604], ["O", 0.3337, 0.6642, 0.6367], ["O", 0.1554, 0.4175, 0.906], ["O", 0.3446, 0.1672, 0.9619], ["O", 0.4882, 0.6722, 0.7368], ["O", 0.6556, 0.1502, 0.781], ["Sc", 0.674, 0.3372, 0.7189], ["O", 0.6726, 0.9886, 0.7358], ["O", 0.832, 0.6456, 0.6364], ["O", 0.364, 0.4572, 0.7925], ["O", 0.498, 0.4975, 0.9595], ["O", 0.4988, 0.3235, 0.6847], ["O", 0.0855, 0.1265, 0.8891], ["Nd", 0.9922, 0.1895, 0.9311], ["Sc", 0.5143, 0.9786, 0.7148], ["Sc", 0.82, 0.1585, 0.7596], ["O", 0.6619, 0.818, 0.9605], ["Sc", 0.3202, 0.1708, 0.7184], ["O", 0.9842, 0.2826, 0.7851], ["Sc", 0.8348, 0.3234, 0.6611], ["Sc", 0.3302, 0.6907, 0.7628], ["Sc", 0.6908, 0.9984, 0.6603], ["Sc", 0.4568, 0.0731, 0.7738], ["Sc", 0.0234, 0.4877, 0.7243]]}, "structure_after_r2scan": {"lattice_angstrom": [[9.567, 5.524, 0.0], [-9.567, 5.524, 0.0], [0.0, 0.0, 47.025]], "sites_fractional": [["Ga", 0.0011, 0.501, 0.5977], ["Ga", 0.1688, 0.833, 0.5973], ["Ga", 0.0009, 0.0012, 0.5899], ["Ga", 0.1678, 0.3377, 0.5975], ["Ga", 0.3341, 0.668, 0.597], ["Ga", 0.3371, 0.1684, 0.5969], ["Ga", 0.5017, 0.5015, 0.5966], ["Ga", 0.6659, 0.8335, 0.5968], ["Ga", 0.5001, 0.0011, 0.5966], ["Ga", 0.6672, 0.3338, 0.5972], ["Ga", 0.832, 0.665, 0.5977], ["Ga", 0.8337, 0.1705, 0.597], ["N", 0.167, 0.6659, 0.5831], ["N", 0.3323, 0.0004, 0.583], ["N", 0.1686, 0.1696, 0.5836], ["N", 0.3353, 0.5021, 0.5831], ["N", 0.5, 0.8345, 0.5829], ["N", 0.5022, 0.3357, 0.5827], ["N", 0.6689, 0.6689, 0.5831], ["N", 0.8336, 0.0022, 0.5832], ["N", 0.6664, 0.1675, 0.5829], ["N", 0.8348, 0.5003, 0.5834], ["N", 0.0002, 0.8328, 0.5836], ["N", 0.0011, 0.3346, 0.5833], ["Ga", 0.1667, 0.6659, 0.5418], ["Ga", 0.3334, 1.0, 0.5417], ["Ga", 0.1691, 0.1693, 0.5411], ["Ga", 0.334, 0.5009, 0.5418], ["Ga", 0.4993, 0.8334, 0.5416], ["Ga", 0.5011, 0.3342, 0.5416], ["Ga", 0.6669, 0.6667, 0.5418], ["Ga", 0.8314, 0.0004, 0.541], ["Ga", 0.6662, 0.167, 0.5417], ["Ga", 0.8336, 0.4995, 0.542], ["Ga", 1.0, 0.8311, 0.5411], ["Ga", 0.0003, 0.3341, 0.5419], ["N", 0.0, 0.5, 0.5278], ["N", 0.1667, 0.8333, 0.5278], ["N", 0.0, 0.0, 0.5278], ["N", 0.1667, 0.3333, 0.5278], ["N", 0.3333, 0.6667, 0.5278], ["N", 0.3333, 0.1667, 0.5278], ["N", 0.5, 0.5, 0.5278], ["N", 0.6667, 0.8333, 0.5278], ["N", 0.5, 0.0, 0.5278], ["N", 0.6667, 0.3333, 0.5278], ["N", 0.8333, 0.6667, 0.5278], ["N", 0.8333, 0.1667, 0.5278], ["Ga", 0.0, 0.5, 0.4862], ["Ga", 0.1667, 0.8333, 0.4862], ["Ga", 0.0, 0.0, 0.4862], ["Ga", 0.1667, 0.3333, 0.4862], ["Ga", 0.3333, 0.6667, 0.4862], ["Ga", 0.3333, 0.1667, 0.4862], ["Ga", 0.5, 0.5, 0.4862], ["Ga", 0.6667, 0.8333, 0.4862], ["Ga", 0.5, 0.0, 0.4862], ["Ga", 0.6667, 0.3333, 0.4862], ["Ga", 0.8333, 0.6667, 0.4862], ["Ga", 0.8333, 0.1667, 0.4862], ["N", 0.1667, 0.6667, 0.4726], ["N", 0.3333, 1.0, 0.4726], ["N", 0.1667, 0.1667, 0.4726], ["N", 0.3333, 0.5, 0.4726], ["N", 0.5, 0.8333, 0.4726], ["N", 0.5, 0.3333, 0.4726], ["N", 0.6667, 0.6667, 0.4726], ["N", 0.8333, 1.0, 0.4726], ["N", 0.6667, 0.1667, 0.4726], ["N", 0.8333, 0.5, 0.4726], ["N", 0.0, 0.8333, 0.4726], ["N", 1.0, 0.3333, 0.4726], ["Ga", 0.1667, 0.6667, 0.431], ["Ga", 0.3333, 1.0, 0.431], ["Ga", 0.1667, 0.1667, 0.431], ["Ga", 0.3333, 0.5, 0.431], ["Ga", 0.5, 0.8333, 0.431], ["Ga", 0.5, 0.3333, 0.431], ["Ga", 0.6667, 0.6667, 0.431], ["Ga", 0.8333, 1.0, 0.431], ["Ga", 0.6667, 0.1667, 0.431], ["Ga", 0.8333, 0.5, 0.431], ["Ga", 0.0, 0.8333, 0.431], ["Ga", 1.0, 0.3333, 0.431], ["N", 0.0, 0.5, 0.4174], ["N", 0.1667, 0.8333, 0.4174], ["N", 0.0, 0.0, 0.4174], ["N", 0.1667, 0.3333, 0.4174], ["N", 0.3333, 0.6667, 0.4174], ["N", 0.3333, 0.1667, 0.4174], ["N", 0.5, 0.5, 0.4174], ["N", 0.6667, 0.8333, 0.4174], ["N", 0.5, 0.0, 0.4174], ["N", 0.6667, 0.3333, 0.4174], ["N", 0.8333, 0.6667, 0.4174], ["N", 0.8333, 0.1667, 0.4174], ["Ga", 0.0, 0.5, 0.3757], ["Ga", 0.1667, 0.8333, 0.3757], ["Ga", 0.0, 0.0, 0.3757], ["Ga", 0.1667, 0.3333, 0.3757], ["Ga", 0.3333, 0.6667, 0.3757], ["Ga", 0.3333, 0.1667, 0.3757], ["Ga", 0.5, 0.5, 0.3757], ["Ga", 0.6667, 0.8333, 0.3757], ["Ga", 0.5, 0.0, 0.3757], ["Ga", 0.6667, 0.3333, 0.3757], ["Ga", 0.8333, 0.6667, 0.3757], ["Ga", 0.8333, 0.1667, 0.3757], ["N", 0.1667, 0.6667, 0.3621], ["N", 0.3333, 1.0, 0.3621], ["N", 0.1667, 0.1667, 0.3621], ["N", 0.3333, 0.5, 0.3621], ["N", 0.5, 0.8333, 0.3621], ["N", 0.5, 0.3333, 0.3621], ["N", 0.6667, 0.6667, 0.3621], ["N", 0.8333, 1.0, 0.3621], ["N", 0.6667, 0.1667, 0.3621], ["N", 0.8333, 0.5, 0.3621], ["N", 0.0, 0.8333, 0.3621], ["N", 1.0, 0.3333, 0.3621], ["H", 0.3333, 1.0, 0.3404], ["H", 0.1667, 0.1667, 0.3404], ["H", 0.3333, 0.5, 0.3404], ["H", 0.5, 0.8333, 0.3404], ["H", 0.6667, 0.6667, 0.3404], ["H", 0.6667, 0.1667, 0.3404], ["H", 0.8333, 0.5, 0.3404], ["H", 0.0, 0.8333, 0.3404], ["H", 1.0, 0.3333, 0.3404], ["Ga", 0.999, 0.4984, 0.0065], ["Ga", 0.1646, 0.8342, 0.9999], ["Ga", 0.0008, 0.0029, 0.9981], ["Ga", 0.1694, 0.3339, 0.9999], ["Ga", 0.332, 0.6619, 0.9999], ["Ga", 0.3341, 0.1686, 0.0006], ["Ga", 0.5007, 0.5005, 0.9992], ["Ga", 0.6698, 0.8327, 0.9999], ["Ga", 0.5002, 0.999, 0.9988], ["Ga", 0.6638, 0.3312, 0.9985], ["Ga", 0.8343, 0.6711, 0.9988], ["Ga", 0.8287, 0.164, 0.9996], ["N", 0.1666, 0.6667, 0.0134], ["N", 0.3348, 0.9989, 0.0133], ["N", 0.1664, 0.1665, 0.0137], ["N", 0.3346, 0.4993, 0.0142], ["N", 0.4997, 0.8327, 0.0128], ["N", 0.5021, 0.3354, 0.0138], ["N", 0.667, 0.6656, 0.0138], ["N", 0.8342, 0.0008, 0.0134], ["N", 0.6634, 0.1655, 0.0134], ["N", 0.8318, 0.5004, 0.0126], ["N", 0.9999, 0.8359, 0.0137], ["N", 0.9984, 0.331, 0.0137], ["Ga", 0.1685, 0.6686, 0.0556], ["Ga", 0.3343, 0.0003, 0.0547], ["Ga", 0.1663, 0.166, 0.0548], ["Ga", 0.3341, 0.4998, 0.0551], ["Ga", 0.5005, 0.834, 0.0545], ["Ga", 0.5003, 0.334, 0.0548], ["Ga", 0.6663, 0.6663, 0.0548], ["Ga", 0.8338, 0.9998, 0.0547], ["Ga", 0.6657, 0.1663, 0.0547], ["Ga", 0.8309, 0.5002, 0.0552], ["Ga", 0.9997, 0.8343, 0.0547], ["Ga", 0.9999, 0.3312, 0.0556], ["N", 0.0, 0.5, 0.0688], ["N", 0.1667, 0.8333, 0.0688], ["N", 0.0, 0.0, 0.0688], ["N", 0.1667, 0.3333, 0.0688], ["N", 0.3333, 0.6667, 0.0688], ["N", 0.3333, 0.1667, 0.0688], ["N", 0.5, 0.5, 0.0688], ["N", 0.6667, 0.8333, 0.0688], ["N", 0.5, 0.0, 0.0688], ["N", 0.6667, 0.3333, 0.0688], ["N", 0.8333, 0.6667, 0.0688], ["N", 0.8333, 0.1667, 0.0688], ["Ga", 0.0, 0.5, 0.1105], ["Ga", 0.1667, 0.8333, 0.1105], ["Ga", 0.0, 0.0, 0.1105], ["Ga", 0.1667, 0.3333, 0.1105], ["Ga", 0.3333, 0.6667, 0.1105], ["Ga", 0.3333, 0.1667, 0.1105], ["Ga", 0.5, 0.5, 0.1105], ["Ga", 0.6667, 0.8333, 0.1105], ["Ga", 0.5, 0.0, 0.1105], ["Ga", 0.6667, 0.3333, 0.1105], ["Ga", 0.8333, 0.6667, 0.1105], ["Ga", 0.8333, 0.1667, 0.1105], ["N", 0.1667, 0.6667, 0.1241], ["N", 0.3333, 1.0, 0.1241], ["N", 0.1667, 0.1667, 0.1241], ["N", 0.3333, 0.5, 0.1241], ["N", 0.5, 0.8333, 0.1241], ["N", 0.5, 0.3333, 0.1241], ["N", 0.6667, 0.6667, 0.1241], ["N", 0.8333, 1.0, 0.1241], ["N", 0.6667, 0.1667, 0.1241], ["N", 0.8333, 0.5, 0.1241], ["N", 0.0, 0.8333, 0.1241], ["N", 1.0, 0.3333, 0.1241], ["Ga", 0.1667, 0.6667, 0.1657], ["Ga", 0.3333, 1.0, 0.1657], ["Ga", 0.1667, 0.1667, 0.1657], ["Ga", 0.3333, 0.5, 0.1657], ["Ga", 0.5, 0.8333, 0.1657], ["Ga", 0.5, 0.3333, 0.1657], ["Ga", 0.6667, 0.6667, 0.1657], ["Ga", 0.8333, 1.0, 0.1657], ["Ga", 0.6667, 0.1667, 0.1657], ["Ga", 0.8333, 0.5, 0.1657], ["Ga", 0.0, 0.8333, 0.1657], ["Ga", 1.0, 0.3333, 0.1657], ["N", 0.0, 0.5, 0.1793], ["N", 0.1667, 0.8333, 0.1793], ["N", 0.0, 0.0, 0.1793], ["N", 0.1667, 0.3333, 0.1793], ["N", 0.3333, 0.6667, 0.1793], ["N", 0.3333, 0.1667, 0.1793], ["N", 0.5, 0.5, 0.1793], ["N", 0.6667, 0.8333, 0.1793], ["N", 0.5, 0.0, 0.1793], ["N", 0.6667, 0.3333, 0.1793], ["N", 0.8333, 0.6667, 0.1793], ["N", 0.8333, 0.1667, 0.1793], ["Ga", 0.0, 0.5, 0.2209], ["Ga", 0.1667, 0.8333, 0.2209], ["Ga", 0.0, 0.0, 0.2209], ["Ga", 0.1667, 0.3333, 0.2209], ["Ga", 0.3333, 0.6667, 0.2209], ["Ga", 0.3333, 0.1667, 0.2209], ["Ga", 0.5, 0.5, 0.2209], ["Ga", 0.6667, 0.8333, 0.2209], ["Ga", 0.5, 0.0, 0.2209], ["Ga", 0.6667, 0.3333, 0.2209], ["Ga", 0.8333, 0.6667, 0.2209], ["Ga", 0.8333, 0.1667, 0.2209], ["N", 0.1667, 0.6667, 0.2345], ["N", 0.3333, 1.0, 0.2345], ["N", 0.1667, 0.1667, 0.2345], ["N", 0.3333, 0.5, 0.2345], ["N", 0.5, 0.8333, 0.2345], ["N", 0.5, 0.3333, 0.2345], ["N", 0.6667, 0.6667, 0.2345], ["N", 0.8333, 1.0, 0.2345], ["N", 0.6667, 0.1667, 0.2345], ["N", 0.8333, 0.5, 0.2345], ["N", 0.0, 0.8333, 0.2345], ["N", 1.0, 0.3333, 0.2345], ["H", 0.3333, 1.0, 0.2562], ["H", 0.1667, 0.1667, 0.2562], ["H", 0.3333, 0.5, 0.2562], ["H", 0.5, 0.8333, 0.2562], ["H", 0.6667, 0.6667, 0.2562], ["H", 0.6667, 0.1667, 0.2562], ["H", 0.8333, 0.5, 0.2562], ["H", 0.0, 0.8333, 0.2562], ["H", 1.0, 0.3333, 0.2562], ["O", 0.4927, 0.0027, 0.6358], ["Sc", 0.4844, 0.5283, 0.7179], ["O", 0.8426, 0.3417, 0.7345], ["Sc", 0.1761, 0.504, 0.6622], ["O", 0.4727, 0.1566, 0.9128], ["O", 0.3327, 0.287, 0.8536], ["Sc", 0.6698, 0.5047, 0.6604], ["Sc", 0.6734, 0.1799, 0.936], ["O", 0.8462, 0.8341, 0.7379], ["Sc", 0.8389, 0.8265, 0.6969], ["Sc", 0.0169, 0.0061, 0.7646], ["O", 0.1626, 0.844, 0.9613], ["Sc", 0.2934, 0.1642, 0.819], ["Sc", 0.02, 0.1843, 0.6985], ["O", 0.3332, 0.6529, 0.961], ["O", 0.6499, 0.4993, 0.7373], ["O", 0.7603, 0.4921, 0.7888], ["Sc", 0.504, 0.3404, 0.9352], ["Sc", 0.3005, 0.1471, 0.8877], ["Sc", 0.9353, 0.1589, 0.8198], ["O", 0.353, 0.1873, 0.6353], ["O", 0.9111, 0.987, 0.8417], ["O", 0.2026, 0.2034, 0.6888], ["Nd", 0.4404, 0.6552, 0.8215], ["O", 0.1769, 0.9632, 0.9109], ["Sc", 0.8196, 0.8146, 0.8174], ["O", 0.1445, 0.1628, 0.7932], ["O", 0.504, 0.1702, 0.7333], ["O", 0.6597, 0.8408, 0.6354], ["Sc", 0.0049, 0.8544, 0.9384], ["O", 0.6669, 0.3334, 0.6368], ["Sc", 0.8643, 0.3025, 0.8661], ["O", 0.8093, 0.2148, 0.9051], ["Sc", 0.1805, 0.3457, 0.77], ["O", 0.777, 0.1862, 0.8334], ["O", 0.0129, 0.3618, 0.6869], ["O", 0.0206, 0.1752, 0.7396], ["O", 0.5105, 0.8536, 0.681], ["O", 0.3497, 0.8719, 0.7411], ["O", 0.1641, 0.8134, 0.6357], ["O", 0.1832, 0.3534, 0.6363], ["O", 0.1637, 0.6691, 0.6851], ["O", 0.3632, 0.3512, 0.742], ["O", 0.8637, 0.7944, 0.9047], ["Sc", 0.3264, 0.0093, 0.941], ["Sc", 0.7127, 0.3222, 0.8117], ["Sc", 0.1627, 0.8427, 0.7195], ["O", 0.019, 0.6673, 0.7395], ["Sc", 0.4964, 0.8022, 0.9425], ["O", 0.7822, 0.4175, 0.8515], ["Sc", 0.3291, 0.3308, 0.659], ["O", 0.0421, 0.314, 0.85], ["Nd", 0.1374, 0.8068, 0.8177], ["O", 0.9762, 0.8253, 0.7878], ["O", 0.3049, 0.0037, 0.7986], ["O", 0.498, 0.6705, 0.9158], ["O", 0.9349, 0.7576, 0.8457], ["O", 0.8391, 0.9936, 0.7846], ["O", 0.8186, 0.4838, 0.6838], ["O", 0.0063, 0.8116, 0.6888], ["Sc", 0.1927, 0.3263, 0.8746], ["Sc", 0.0008, 0.6752, 0.6611], ["O", 0.5162, 0.8111, 0.7872], ["O", 0.1681, 0.345, 0.9618], ["Sc", 0.5485, 0.4598, 0.7785], ["O", 0.6624, 0.1661, 0.6831], ["O", 0.0012, 0.0106, 0.959], ["O", 0.2503, 0.6867, 0.8032], ["O", 0.6456, 0.6851, 0.8408], ["Nd", 0.7389, 0.5852, 0.8691], ["O", 0.681, 0.6786, 0.7827], ["Sc", 0.6792, 0.6685, 0.9339], ["O", 0.6595, 0.3214, 0.9595], ["Sc", 0.5103, 0.6826, 0.6603], ["O", 0.6491, 0.6525, 0.6852], ["O", 0.1853, 0.5112, 0.7461], ["O", 0.344, 0.3282, 0.9114], ["Sc", 0.3301, 0.8389, 0.6605], ["O", 0.1739, 0.0115, 0.737], ["O", 0.0027, 0.4961, 0.6375], ["Sc", 0.8431, 0.6581, 0.7619], ["O", 0.8153, 0.1672, 0.9612], ["O", 0.8409, 0.6927, 0.9604], ["O", 0.5092, 0.5091, 0.6361], ["O", 0.2024, 0.0072, 0.8513], ["O", 0.3535, 0.996, 0.6871], ["Sc", 0.3193, 0.4828, 0.9337], ["O", 0.4997, 0.99, 0.9571], ["Sc", 0.0057, 0.9347, 0.8717], ["Sc", 0.4922, 0.1613, 0.6603], ["O", 0.8539, 0.0077, 0.6831], ["O", 0.5, 0.2716, 0.7992], ["O", 0.8219, 0.1723, 0.6357], ["O", 0.352, 0.5105, 0.6817], ["O", 0.6508, 0.5021, 0.9127], ["Sc", 0.6665, 0.8361, 0.76], ["O", 0.3361, 0.6712, 0.6368], ["O", 0.1568, 0.418, 0.9072], ["O", 0.3517, 0.1713, 0.9623], ["O", 0.4931, 0.6823, 0.7378], ["O", 0.6699, 0.172, 0.782], ["Sc", 0.6797, 0.3495, 0.7191], ["O", 0.6761, 0.0042, 0.7364], ["O", 0.8338, 0.6521, 0.6365], ["O", 0.372, 0.4722, 0.7928], ["O", 0.503, 0.4989, 0.96], ["O", 0.5019, 0.332, 0.6848], ["O", 0.0896, 0.1328, 0.8902], ["Nd", 0.9984, 0.1966, 0.9307], ["Sc", 0.5175, 0.9893, 0.7151], ["Sc", 0.8291, 0.1759, 0.7597], ["O", 0.6602, 0.8186, 0.961], ["Sc", 0.3261, 0.1839, 0.7192], ["O", 0.9895, 0.2953, 0.7862], ["Sc", 0.8374, 0.3309, 0.6615], ["Sc", 0.3359, 0.7049, 0.7631], ["Sc", 0.694, 0.0062, 0.6608], ["Sc", 0.4711, 0.091, 0.7745], ["Sc", 0.0309, 0.5025, 0.7242]]}, "definitions": "The barrier for holes is the channel's valence edge less the insulator's, and that for electrons is the insulator's conduction edge less the channel's. By our own rule, the glass's valence edge passes over one filled level for every 20 anions, which in oxides usually puts it 0.2 to 0.7 eV under the highest, and with nitrogen can put it further. Its conduction edge passes over up to as many empty levels that are spread over fewer than ten atoms.", "run_times": ["r²SCAN and HSE06 on the channel's crystal in our DFT code (4 atoms): 11 s on 16 vCPUs (Intel Xeon).", "melt, quench and vibrations of the glass with PET-MAD, 6 runs (105 atoms): 1,794 to 2,549 s each on 4 vCPUs (AMD EPYC).", "r²SCAN relaxation of the glass in our DFT code, 6 runs (105 atoms): 248 to 727 s each on 16 vCPUs (Intel Xeon).", "levels of the glass in our DFT code, once with HSE06 and twice with dielectric-dependent PBE0, 6 runs (105 atoms): 400 to 951 s each on 16 vCPUs (Intel Xeon).", "melt and quench of the insulator on the channel with PET-MAD, 10 runs (287 atoms): 854 to 2,397 s each on 16 vCPUs (AMD EPYC, Intel Xeon).", "r²SCAN relaxation of the stack in our DFT code, 10 runs (377 atoms): 434 to 1,549 s each on 16 vCPUs (Intel Xeon)."]}